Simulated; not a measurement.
{"formula": "NaZnAs", "space_group": "P4/nmm", "property": "refractive index and optical absorption", "method": {"name": "r²SCAN by independent particles, moved to HSE06's gap, without excitons, local fields, phonons or spin–orbit coupling", "program": "dft", "known_error": "In our tests on 54 crystals with direct gaps over 1.2 eV, it missed the refractive index measured below the gap by 3% on average, while Abbe numbers were about a quarter too high, and absorption near the edge was often only half the measured."}, "notes": ["The onsets share the error of HSE06's gap. In our tests on 150 semiconductors to which it gave 1 to 4 eV, HSE06 missed the measured gap by 0.3 eV on average, and was up to about 1 eV too narrow in ionic ones."], "caution": "Some of these results are doubtful; see the notes after them.", "values": {"refractive_index_at_long_wavelengths": 3.06, "electronic_permittivity": 9.36, "refractive_index_at_589_nm": 3.58, "refractive_index_at_589_nm_by_polarisation": {"across c": 3.66, "along c": 3.4}, "birefringence_at_long_wavelengths": 0.203, "birefringence_at_589_nm": 0.263, "abbe_number": null, "onset_of_direct_absorption_at_1_per_μm_eV": 1.39, "onset_above_band_gap_eV": 0.18, "onset_of_direct_absorption_at_10_per_μm_eV": 2.51, "direct_absorption_at_589_nm_per_μm": 7.1, "efficiency_of_an_ideal_solar_cell_0.5_μm_thick_by_direct_absorption_percent": 26.8}, "structure": {"origin_choice": 2, "cell": {"a": 4.141, "c": 7.053}, "sites": [["Na", "2c", 0.25, 0.25, 0.3512], ["Zn", "2a", 0.75, 0.25, 0], ["As", "2c", 0.25, 0.25, 0.7829]], "relaxed_in": "r²SCAN", "starting_structure": "a calculated one from the Materials Project"}, "ground_state": {"method": "r²SCAN", "program": "dft", "energy_above_hull_meV_per_atom": 0, "magnetic_order": "none"}, "notes_on_the_results": {"notes": ["Every transition is moved up by 0.28 eV, which makes the least direct gap 1.22 eV, as in HSE06. That is also its band gap.", "The transition across r²SCAN's least direct gap, at Γ, is forbidden or nearly so: its Kane energy 2|p|²/m is under 0.01 eV. The first transition at that point whose mean Kane energy is 1 eV or more lies 0.10 eV higher.", "Some polarisation reaches 1 per μm at 1.35 eV, and at 1.87 eV all of them do, a spread of 0.52 eV. By axis, it is first reached at 1.35 eV across c and 1.87 eV along c.", "Up to 8 eV, the mean ε₂, smoothed, has peaks of 17 at 3.9 eV and 18 at 4.6 eV.", "Light of 589 nm lies above the direct gap, so the index there is the real part of a complex one, which we haven't tested and which can change fast with the wavelength. The mean index rises by 0.3511 from 656 to 486 nm, for an Abbe number of 7.3, which doesn't count, since the crystal absorbs at or near those wavelengths.", "Sunlight (AM1.5G) offers 39.2 mA/cm² above the band gap of 1.22 eV, of which a film 500 nm thick on a mirror, with no reflection at its front, absorbs 31.8. With only the radiative loss of a perfect absorber with that gap, a film's efficiency would be 26.8%.", "Spin–orbit coupling, which is left out, narrows the band gap by 0.09 eV, and may move the onsets by as much.", "The remaining notes are on the crystal's structure and ground state.", "At its size, the gap in r²SCAN is typically 20 to 40% too narrow, by our tests, and can be under half the real one."]}, "run_times": {"this_property": ["HSE06 single point with band energies (6 atoms, 128 k-points, bands at 5 k-points): 13 s on 16 vCPUs (AMD EPYC).", "r²SCAN single point with independent-particle optics, 2 runs (6 atoms, 294 k-points): 10 s (1 k-point for the optics, 10 empty bands) and 2.1 min (24 empty bands) on 4 vCPUs (AMD EPYC).", "Together these used 13 vCPU-minutes."]}}